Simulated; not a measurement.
{"formula": "CsGdCdSe3", "space_group": "Cmcm", "property": "relaxed structure and ground state", "method": {"name": "PBE", "program": "VASP 6.6.1", "in_general": "The crystal is relaxed with density functional theory in VASP, a plane-wave PAW code, using PBE, a GGA functional, with spin. DFT starts from a learned potential's guess (PET-MAD or PET-OMat) where that lies near the starting structure, and from the starting structure too where the guess goes far. A few collinear magnetic orders are tried wherever a moment survives, and the relaxation keeps the starting symmetry unless such an order lowers it. All this is at 0 K, for perfectly ordered crystals, without zero-point energy, spin–orbit coupling, a Hubbard U or long-range dispersion forces. VASP gives the energies, forces and stresses, and our own optimiser moves the atoms and the cell, with the stress corrected for the finite cutoff."}, "structure": {"cell": {"a": 4.348, "b": 16.348, "c": 11.286}, "sites": [["Cs", "4c", 0, 0.2554, 0.25], ["Gd", "4a", 0, 0, 0], ["Cd", "4c", 0, 0.5379, 0.25], ["Se", "4c", 0, 0.9392, 0.25], ["Se", "8f", 0, 0.3831, 0.548]], "relaxed_in": "PBE", "starting_structure": "a measured one from the Crystallography Open Database", "before_relaxation": {"space_group": "Cmcm", "cell": {"a": 4.278, "b": 15.832, "c": 11.155}, "sites": [["Cs", "4c", 0, 0.2577, 0.25], ["Gd", "4a", 0, 0, 0], ["Cd", "4c", 0, 0.5417, 0.25], ["Se", "4c", 0, 0.9404, 0.25], ["Se", "8f", 0, 0.3786, 0.5471]]}}, "values": {"volume_Å3_per_atom": 33.42, "density_g_per_cm3": 5.3, "formation_energy_eV_per_atom": -1.388, "band_gap_eV": 1.37, "least_direct_gap_eV": 1.37, "magnetic_order": "antiferromagnetic", "net_spin_moment_μB_per_formula_unit": 0.0, "largest_atomic_spin_moment_μB": 6.89}, "measured": ["Measured at 153 K: a = 4.278 Å, b = 15.832 Å and c = 11.155 Å (Mitchell et al., Inorganic Chemistry, 2003; COD 4313792). The relaxed volume is 6.2% larger. In the measured cell, the relaxed fractional coordinates put every atom within 0.08 Å of its measured place."], "notes_on_the_results": {"notes": ["Relaxed CsGdCdSe₃: space group Cmcm, 12 atoms in the primitive cell, 33.42 Å³ per atom, 5.30 g/cm³", "Neighbours: Cs has 8 Se (2 at 3.71, 4 at 3.88 and 2 at 3.96 Å). Gd has 6 Se (4 at 2.95 and 2 at 2.99 Å) [GdSe₆ octahedron, angles 85 to 95°]. Cd has 4 Se (2 at 2.62 and 2 at 2.71 Å) [CdSe₄ tetrahedron, angles 107 to 121°]. Se1 has 2 Cd at 2.71 Å (107° apart), 2 Gd at 2.99 Å and 2 Cs at 3.71 Å. Se2 has 1 Cd at 2.62 Å, 2 Gd at 2.95 Å and 3 Cs (2 at 3.88 and 1 at 3.96 Å). The shortest Gd–Cd distance is 3.62 Å.", "Formation energy: −1.388 eV per atom, from bcc Cs (space group Im-3m), hcp Gd (space group P6_3/mmc, antiferromagnetic in PBE, unlike the real metal), hcp Cd (space group P6_3/mmc) and trigonal Se (space group P3_121).", "Magnetism: antiferromagnetic, with no net moment. Spins are opposed in all of the Gd–Gd pairs at 4.35 Å and in all at 5.64 Å. The spins form alternating (112) layers, 3.4 Å apart. The pairs that Se bridges at over 140° are Gd–Se–Gd at 5.64 Å (141°), all opposed. The moments within atomic spheres, whose radii are about 0.4 of each atom's shortest bond and so grow with it, are Gd ±6.89 μB.", "This is the lowest state found from nine collinear starts. On the structure relaxed from parallel spins, rougher runs with fewer k-points give the states these energies in meV per Gd, by the share of Gd–Gd pairs that are opposed: this order (all at 4.35 Å, all at 5.64 Å and half at 8.46 Å), −5.0; all at 4.35 Å, half at 5.64 Å and half at 8.46 Å, −4.7; all at 4.35 Å, none at 5.64 Å and half at 8.46 Å, −3.7; none at 4.35 Å, all at 5.64 Å and all at 8.46 Å, −1.9; parallel, 0. With the full k-points, and relaxed only where that promised a gain, this state lies 4.5 meV per Gd below parallel spins. This order promised next to none, so its structure is the one to which the parallel start relaxed. The list leaves out further states, from −1.5 up.", "Band gap (PBE): 1.37 eV, direct. That is in the zone of the magnetic cell, which is twice as large as the crystal's primitive cell and folds its bands."]}, "run_times": {"this_calculation": ["VASP, PBE single point, 7 runs (12 atoms, spin-polarised): from 45 s (12 k-points, light settings) to 4.9 min (80 k-points) on 16 vCPUs, summing to 15 min.", "VASP, PBE single point, 8 runs (24 atoms, spin-polarised): from 1.8 min (6 k-points, light settings) to 13 min (40 k-points) on 32 vCPUs, summing to 36 min.", "The learned potential PET-OMat, finite-difference Hessian to precondition DFT's relaxation (12 atoms): 11 s on 4 vCPUs (Intel Xeon).", "VASP, PBE relaxation (12 atoms, 20 k-points, spin-polarised, 3 steps): 4.7 min on 16 vCPUs (Intel Xeon).", "VASP, PBE single point with band energies (24 atoms, 40 k-points, bands at 102 k-points, spin-polarised): 33 min on 32 vCPUs (Intel Xeon).", "Together these used 42 vCPU-hours."]}}